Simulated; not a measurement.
{"conductor": "Ir (fcc)", "grain_boundary": "asymmetric 51.7° boundary (6 -8 5)/(2 0 -1) (Σ25)", "series": ["Asymmetric high-angle grain boundaries in Ir (fcc)", "The asymmetric 51.7° boundary (6 -8 5)/(2 0 -1) (Σ25) in cubic conductors"], "method_of_the_energies": "Plane-wave PAW DFT in our DFT code, at 0 K, without vibrations or spin–orbit coupling. The periodic cell has 172 atoms, and two boundaries about 15 Å apart, which an inversion makes alike. r²SCAN relaxed its atoms (to 0.015 eV/Å, on a coarser mesh, and without the program's test for saddles) and its third vector. The energies are single points on a mesh of 24 k-points in the whole zone, in a single layer along the normal, with a Gaussian smearing of 0.15 eV extrapolated to none, and with the search for lower electronic states on. Those in PBEsol and RPBE are on r²SCAN's structures, scaled evenly to each method's own bulk volume. The plane waves fade out smoothly around 570 eV in r²SCAN, 450 eV in PBEsol and 450 eV in RPBE. The boundary's energy is the excess over the perfect crystal, on the same k-points in the plane, so that much of their error cancels.", "method_of_the_resistance": "Landauer transmission at zero bias between two semi-infinite perfect crystals, from plane-wave PAW DFT in our DFT code, in r²SCAN, PBEsol, LAK (the meta-GGA of Lebeda, Aschebrock and Kümmel) and PBEsol+SOC (with spin–orbit coupling), all on one structure. The junction's potential comes from a slab of 261 atoms, with about 15 Å or more of each crystal, k-points that span 38 Å or more, a Gaussian smearing of 0.1 eV and no search for lower electronic states. Each crystal's potential comes from a bulk run of its own. The plane waves fade out smoothly around 570 eV in r²SCAN, 330 eV in PBEsol, 570 eV in LAK and 330 eV in PBEsol+SOC. The conductance per area, G, is averaged over the electrons' energies at 300 K, with the atoms at rest, and is summed over 58 inequivalent k-points in r²SCAN, on a fixed mesh of 14×8. With G₁ and G₂ the perfect crystals' ballistic conductances, the specific resistance is 1/G − (1/G₁ + 1/G₂)/2, a formula that takes the arriving electrons' directions to be randomised. 1 fΩ m² is 10⁻¹⁵ Ω m². The junction is one boundary of the periodic cell, cut midway to the next on each side, and not relaxed again. The program's second, refined self-consistent run was left out.", "structure_found_by": "Learned potentials only proposed the structures. 2 independent searches, and one more from their best, made 2,196 trials on the learned NEP89 and PET-MAD-XS, many with annealing, that varied the grains' slide and the boundary's number of atoms. The learned PET-MAD ranked the best. r²SCAN relaxed 5 candidates, and this is the lowest that ended soundly, as the relaxation's mesh ranked them. No larger repeat was tried, and the search kept the boundary to a layer about 10 Å thick.", "tests": "These tests began from our usual meshes, which have a single layer of k-points along the normal. We tested one randomly drawn high-angle boundary in each of nine conductors, in r²SCAN. Grains about 1.7 times as thick changed the energy by at most 3%. Outside MoSi2, they changed the resistance by 4% in Cu and by under 2% in the rest. In six, 18 Å of each crystal in place of 11, and a finer sum over k-points, each changed the resistance by under 1%. MoSi2's changed by 7% with a longer slab and by 2% with a finer sum. Searches twice as long, from other seeds, changed the energy by at most 1.9% for eight boundaries in elemental metals and eight in compounds, but two of their resistances by 5 and 9%. For one boundary each in CoAl, RhAl, IrAl, NiSi and NiSi2, 22 Å of each crystal in place of 15 changed the resistance by at most 0.4%, though a crystal's potential had strayed by up to 0.5 eV. On 15 ordered grain boundaries in 11 conductors, 25 Å of each crystal in the slab changed the resistance by at most 0.5%. As a second code, SIESTA with TBtrans repeated 21 of our smaller general boundaries and faults in PBEsol, on the same structures and by the same formula. Of those, 9 had guests, and all were drawn at random. Our DFT code's whole resistance differed from SIESTA's by a median 0.9%, and by at most 19%.", "lab_check": "This method missed its lab check. As a share of what measured polycrystals show for each boundary crossed, which is itself uncertain by up to twofold, the median resistance of three to five clean general boundaries was about 110% in Al, 30% in Cu and 30% in Ni. Against less certain measurements it was about 110% in Ag, 50% in Au and 90% in Mo. In Zn the search gave too few boundaries to compare. Earlier studies by this method missed too, as real boundaries in bulk metals resisted more than the calculated ones. These energies haven't been compared with measurements.", "geometry": {"chosen": "At random, from the boundaries with unlike planes on the two sides that fit a small periodic cell, are turned by over 15° and lie over 10° from a symmetric one, leaving out those near Σ3 to Σ11. It stands for a general boundary, but isn't a draw from a real film's.", "lower grain": {"plane": "(6 -8 5)", "along_x": "[3 1 -2]"}, "upper grain": {"plane": "(2 0 -1)", "along_x": "[-1 3 -2]"}, "disorientation_deg": 51.7, "that_smallest_equivalent_rotation's_axis_from_the_boundary's_normal_deg": 59, "sigma": 25, "largest_strain_of_either_grain_in_the_plane_percent": 0.0, "r²SCAN_lattice_constants_A": [3.845, 3.845, 3.845]}, "energy_J_m2": {"r²SCAN": 1.8, "PBEsol": 1.97, "RPBE": 1.65}, "resistance": {"r²SCAN": {"specific_resistance_fOhm_m2": 0.608, "conductance_per_fOhm_m2": 0.9005, "perfect_crystal's_ballistic_conductance_per_fOhm_m2": {"lower grain": 1.93, "upper grain": 2.05}, "percent_of_channels_reflected": {"lower grain": 53.4, "upper grain": 56.0}, "percent_that_must_reflect_for_want_of_a_channel_at_the_same_wavevector_of_this_cell": {"lower grain": 1.0, "upper grain": 7.0}, "change_in_the_resistance_on_every_other_k_point_percent": -0.3}, "PBEsol": {"specific_resistance_fOhm_m2": 0.597, "conductance_per_fOhm_m2": 0.913, "perfect_crystal's_ballistic_conductance_per_fOhm_m2": {"lower grain": 1.95, "upper grain": 2.06}, "percent_of_channels_reflected": {"lower grain": 53.2, "upper grain": 55.8}, "percent_that_must_reflect_for_want_of_a_channel_at_the_same_wavevector_of_this_cell": {"lower grain": 1.0, "upper grain": 7.0}, "change_in_the_resistance_on_every_other_k_point_percent": -0.6}, "LAK": {"specific_resistance_fOhm_m2": 0.637, "conductance_per_fOhm_m2": 0.8711, "perfect_crystal's_ballistic_conductance_per_fOhm_m2": {"lower grain": 1.9, "upper grain": 2.02}, "percent_of_channels_reflected": {"lower grain": 54.1, "upper grain": 56.8}, "percent_that_must_reflect_for_want_of_a_channel_at_the_same_wavevector_of_this_cell": {"lower grain": 1.0, "upper grain": 7.0}, "change_in_the_resistance_on_every_other_k_point_percent": -0.3}, "PBEsol+SOC": {"specific_resistance_fOhm_m2": 0.629, "conductance_per_fOhm_m2": 0.8668, "perfect_crystal's_ballistic_conductance_per_fOhm_m2": {"lower grain": 1.86, "upper grain": 1.96}, "percent_of_channels_reflected": {"lower grain": 53.3, "upper grain": 55.7}, "percent_that_must_reflect_for_want_of_a_channel_at_the_same_wavevector_of_this_cell": {"lower grain": 2.0, "upper grain": 7.0}, "change_in_the_resistance_on_every_other_k_point_percent": -0.7}}, "its_range_across_methods_as_percent_of_their_mean": 6.5, "resistivity_that_one_such_boundary_across_a_line_every_10_nm_would_add_uOhm_cm": {"r²SCAN": 6.08, "PBEsol": 5.97, "LAK": 6.37, "PBEsol+SOC": 6.29}, "resistance_over_that_of_a_wall_that_scatters_every_electron_at_random": {"r²SCAN": 1.2, "PBEsol": 1.2, "LAK": 1.2, "PBEsol+SOC": 1.2}, "copper_by_the_same_methods": {"of": "the same boundary", "specific_resistance_fOhm_m2": {"r²SCAN": 0.184, "PBEsol": 0.184, "LAK": 0.189}, "this_one's_over_that": {"r²SCAN": 3.3, "PBEsol": 3.2, "LAK": 3.4}}, "another_form_of_this_boundary": {"about": "In r²SCAN, the highest form on which one of the searches ended, as the relaxation's mesh ranked them.", "energy_J_m2": 1.82, "specific_resistance_fOhm_m2": 0.636}, "the_boundary": {"about": "In r²SCAN, against the perfect crystal with as many atoms. An atom is disturbed if its dozen or so nearest neighbours lie, as a root mean square, over 0.27 Å from their places on either side.", "repeat's_area_A2": 82.6, "excess_volume_A3_per_A2": 0.37, "disturbed_atoms_per_nm2": 35.1, "thickness_of_their_layer_A": 6.4, "change_in_pairs_within_3.28_A_per_nm2": {"Ir–Ir": -21.8}, "shortest_distances_A": {"Ir–Ir": {"here": 2.46, "in_the_bulk": 2.72}}, "roomiest_hole's_distance_to_its_atoms_A": {"here": 2.25, "in_the_bulk": 1.92}}, "structure": {"repeat_in_the_plane_A": [[7.1933, 0.0, 0.0], [1.0276, 11.4891, 0.0]], "lower_crystal": {"fills_the_heights_below_A": -0.086, "vectors_A": [[-7.1933, 0.0, 0.0], [-1.0276, -11.4891, 0.0], [2.569, -0.8732, 0.172]], "atoms_A": [["Ir", 4.11, 5.745, 0.0]]}, "atoms_between_A": [["Ir", 4.11, 5.745, 0.0], ["Ir", 6.668, 4.861, 0.179], ["Ir", 2.058, 3.997, 0.386], ["Ir", 4.627, 3.1, 0.554], ["Ir", 7.198, 2.248, 0.737], ["Ir", 2.562, 1.372, 0.87], ["Ir", 5.139, 0.508, 1.068], ["Ir", 1.532, 11.119, 1.196], ["Ir", 4.105, 10.258, 1.35], ["Ir", 6.692, 9.382, 1.531], ["Ir", 2.06, 8.509, 1.682], ["Ir", 4.615, 7.637, 1.841], ["Ir", 7.202, 6.758, 2.002], ["Ir", 2.571, 5.881, 2.225], ["Ir", 5.134, 5.001, 2.406], ["Ir", 0.494, 4.147, 2.599], ["Ir", 3.083, 3.246, 2.774], ["Ir", 5.646, 2.39, 3.02], ["Ir", 1.025, 1.504, 3.115], ["Ir", 3.586, 0.665, 3.296], ["Ir", 7.194, 11.278, 3.487], ["Ir", 2.587, 10.38, 3.618], ["Ir", 5.127, 9.518, 3.719], ["Ir", 7.757, 8.67, 3.938], ["Ir", 3.099, 7.78, 4.051], ["Ir", 5.694, 6.91, 4.194], ["Ir", 1.031, 6.022, 4.443], ["Ir", 3.604, 5.109, 4.623], ["Ir", 6.143, 4.278, 4.866], ["Ir", 1.53, 3.376, 4.955], ["Ir", 6.7, 1.686, 5.396], ["Ir", 4.138, 2.569, 5.522], ["Ir", 2.055, 0.792, 5.532], ["Ir", 5.428, 11.29, 5.615], ["Ir", 1.143, 10.483, 5.857], ["Ir", 6.156, 8.791, 6.018], ["Ir", 4.166, 7.118, 6.279], ["Ir", 1.583, 7.971, 6.398], ["Ir", 6.694, 6.279, 6.589], ["Ir", 2.05, 5.285, 6.753], ["Ir", 4.702, 4.635, 7.206], ["Ir", 1.579, 2.585, 7.428], ["Ir", 3.719, 9.508, 7.442], ["Ir", 5.798, 0.337, 7.569], ["Ir", 1.158, 0.057, 8.184], ["Ir", 4.19, 2.318, 8.262], ["Ir", 7.269, 4.574, 8.375], ["Ir", 6.233, 9.302, 8.434], ["Ir", 3.073, 7.002, 8.491], ["Ir", 1.594, 9.005, 9.061], ["Ir", 5.72, 6.705, 9.091], ["Ir", 4.719, 11.31, 9.115], ["Ir", 2.647, 4.421, 9.137], ["Ir", 6.791, 2.121, 9.153], ["Ir", 5.193, 4.147, 9.966], ["Ir", 2.178, 1.865, 9.978], ["Ir", 7.333, 11.082, 10.008], ["Ir", 1.058, 6.451, 10.035], ["Ir", 4.231, 8.784, 10.035], ["Ir", 2.66, 10.84, 10.843], ["Ir", 4.719, 1.654, 10.858], ["Ir", 6.789, 8.512, 10.868], ["Ir", 3.69, 6.222, 10.888], ["Ir", 0.606, 3.944, 10.897], ["Ir", 2.136, 8.312, 11.69], ["Ir", 6.224, 5.996, 11.713], ["Ir", 5.25, 10.635, 11.713], ["Ir", 7.298, 1.419, 11.715], ["Ir", 3.168, 3.706, 11.736], ["Ir", 4.709, 8.075, 12.576], ["Ir", 5.742, 3.487, 12.577], ["Ir", 2.661, 1.177, 12.584], ["Ir", 1.627, 5.781, 12.593], ["Ir", 7.805, 10.361, 12.595], ["Ir", 3.175, 10.146, 13.43], ["Ir", 5.232, 0.958, 13.448], ["Ir", 1.119, 3.253, 13.457], ["Ir", 7.279, 7.843, 13.464], ["Ir", 4.192, 5.543, 13.472], ["Ir", 5.736, 9.924, 14.269], ["Ir", 0.603, 0.731, 14.279], ["Ir", 2.653, 7.627, 14.278], ["Ir", 6.757, 5.323, 14.3], ["Ir", 3.683, 3.021, 14.309], ["Ir", 2.133, 5.095, 15.15], ["Ir", 3.17, 0.495, 15.16], ["Ir", 5.225, 7.39, 15.16], ["Ir", 6.253, 2.795, 15.161], ["Ir", 1.125, 9.684, 15.17]], "upper_crystal": {"fills_the_heights_above_A": 15.59, "vectors_A": [[3.0828, 2.2978, 0.0], [-1.0276, 4.5956, 0.0], [-0.5138, -2.5276, 0.8598]], "atoms_A": [["Ir", 5.225, 7.39, 15.16]]}}, "run_times": ["r²SCAN relaxation of the bulk, in our DFT code (1 atoms): 6 s on 16 vCPUs (AMD EPYC).", "search for the boundary's low forms, on the learned potentials NEP89, PET-MAD-XS and PET-MAD, 3 runs: 1,878 to 1,941 s each on 32 vCPUs (AMD EPYC).", "r²SCAN relaxation of a form of the boundary, in our DFT code, 5 runs (170 to 172 atoms): 236 to 436 s each on 16 vCPUs (AMD EPYC, AMD EPYC 9R45, Intel Xeon, Intel Xeon 6975P-C).", "r²SCAN single points of the grains' perfect crystals, in our DFT code, 2 runs (1 atoms): 9 to 52 s each on 16 vCPUs (Intel Xeon 6975P-C).", "r²SCAN single point of the bicrystal, in our DFT code (172 atoms): 65 s on one H100.", "PBEsol relaxation of the bulk, in our DFT code (1 atoms): 6 s on 16 vCPUs (AMD EPYC).", "PBEsol single point of the bicrystal, in our DFT code (172 atoms): 632 s on 32 vCPUs (AMD EPYC).", "PBEsol single points of the grains' perfect crystals, in our DFT code (1 atoms): 33 s on 16 vCPUs (Intel Xeon 6975P-C).", "RPBE relaxation of the bulk, in our DFT code (1 atoms): 9 s on 16 vCPUs (AMD EPYC).", "RPBE single point of the bicrystal, in our DFT code (172 atoms): 376 s on 32 vCPUs (AMD EPYC).", "RPBE single points of the grains' perfect crystals, in our DFT code (1 atoms): 26 s on 16 vCPUs (Intel Xeon 6975P-C).", "r²SCAN transmission in our DFT code, in which at least one calculation stopped for want of memory (261 atoms): 1,693 s on 32 vCPUs (AMD EPYC 9755).", "r²SCAN transmission in our DFT code, 2 runs (261 atoms): 239 to 252 s each on one H100.", "PBEsol transmission in our DFT code (261 atoms): 2,357 s on 32 vCPUs (AMD EPYC).", "LAK transmission in our DFT code (261 atoms): 260 s on one H100.", "PBEsol+SOC transmission in our DFT code (261 atoms): 896 s on one H100.", "r²SCAN single point of the bicrystal, in our DFT code (172 atoms): 2,418 s on 32 vCPUs (AMD EPYC 9755)."]}